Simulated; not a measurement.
{"fragment": "Ru(acac)3", "formula": "RuC15H21O6", "covered_by": "NH*, 10 in the cell, or 5.9 a nm²", "abbreviations": {"acac": "acetylacetonate, C5H7O2"}, "face": "Ru(10-15)", "about": "Part of a network of reactions for the thermal atomic layer deposition of Ru on itself. The slab was cut from the crystal at rev-vdW-DF2's lattice (a = 2.711, c = 4.276 Å), and is 7.2 Å thick, with its lowest 50% of atoms held. It has narrow (0001) terraces, between steps of both close-packed sorts. In rev-vdW-DF2's tests of this slab with Cl, CO and an adatom, a finer k-mesh than the energies' moved an energy of adsorption by up to 0.01 eV (0.6%), a wider cell (where the site was the same) by 0.01 eV (0.6%), and more held layers by 0.13 eV (7.0%), where the percentages are of those energies' mean size.", "method": "Plane-wave PAW DFT in our DFT code. rev-vdW-DF2 made the structures and vibrations, from starts that learned potentials proposed, and r²SCAN+rVV10, optB88-vdW and RPBE are single points on those structures. optB88-vdW is close kin to rev-vdW-DF2, so their agreement shows little. RPBE has no dispersion, so it binds large fragments too weakly, to the slab and to each other. A star marks what is adsorbed. Energies are electronic, with no zero-point energy unless they say so. PET-MAD ran with D3 dispersion. The slab is Ru100, with its lowest 50 atoms held, in a cell of 1.69 nm² by 27.5 Å, with a dipole correction. Its k-mesh is 2×2 shifted for structures and 2×2 shifted for energies, which are extrapolated from a Gaussian smearing of 0.2 eV. Each energy had a search for lower electronic states. rev-vdW-DF2's also tested for a magnet, and the other methods have spin only where it found one. In a bond or a structure the slab's atoms are marked (s) and the layer's (l), and z is from the slab's highest atom under the layer alone. Atoms count as bonded within 1.22 times the sum of their covalent radii plus 0.1 Å, and hollows of different stacking aren't told apart. Wavenumbers are with the slab held still, so by the reduced mass the stretch of a bond to one of its atoms is too low, by up to about half where that atom is much the lighter. The layer is held still too, so the stretch of a heavy atom's bond to one of its light atoms can be several times too low. The layer's copies are spectators, and whatever the equation names is added to them. Every structure has that same count, which stay whole on the slab but are arranged anew, and its energy is taken against the layer alone, as its own search arranged it, which needn't be the lowest way. What is added can squeeze the spectators into the rest of a small cell, which can cost more than on a wide face at this coverage. Only a metal atom that is added, bare or in a complex, may bond to spectators, and not if one of its ligands is their like. Any other bond to one counts as another species, and so as another step. Whether such a layer would form, or last at a process's temperature, isn't tested here.", "the_layer_alone_in_rev-vdW-DF2": {"copies_by_their_bonds": {"N to 3 Ru": 8, "N to 4 Ru": 2}}, "known_errors": ["Against 9 binding energies of H, O and small molecules on Ru, Rh and Ir, derived from measurements, the mean absolute error was 0.33 eV (29% of the mean size) in rev-vdW-DF2, 0.49 (43%) in r²SCAN+rVV10, 0.33 (29%) in optB88-vdW and 0.29 (25%) in RPBE. In rev-vdW-DF2, all of them were too strong. RPBE's error is mostly that of NH₃ and two alkanes, which it binds too weakly or not at all. In rev-vdW-DF2, 7 differences between them of over 0.2 eV (0.61 on average) were 25% off, and 100% had the right sign. So rev-vdW-DF2 missed our pass mark (0.2 eV and 25%, with differences under 50% off and 85% right in sign). Trends between faces are barely tested. No measured case had a halogen, a precursor or a large ligand, or was on Mo or a compound.", "In all 26 whole reactions that were checked against tabulated enthalpies (of metal halides, carbonyls and RuO₄), all four methods put the way from the gaseous precursor to the film too far uphill, by a mean 1.6 to 1.9 eV a molecule (47% to 57% of the mean size). Their spread doesn't show this error, and how it's shared among the steps is unknown.", "That check is of clean faces. Among spectators only two values were checked, water's binding among O on Ru and CO's barrier to burning among O on Rh (with 0.44 of a layer, against the measured 0.5), and the mean absolute error was 0.18 eV (20% of the mean size) in rev-vdW-DF2, 0.33 (37%) in r²SCAN+rVV10, 0.18 (21%) in optB88-vdW and 0.27 (30%) in RPBE. These are too few for a pass.", "A lower arrangement may exist. A fragment that is no step's reactant has seldom had such a start.", "Of 161 random states and tops on covered faces, a search twice as long from another seed found one lower by over 0.1 eV for 29 (18%), by 1.12 eV at most, and only a higher one for 25. It found one for 1 of the 2 that had none.", "In 14 random cases with no spin in the narrower cells, VASP's r²SCAN+rVV10 gave the saddles' heights over their two ends within 0.008 eV of this program's on average (1.0% of their mean size), and 0.04 eV at worst."], "search": "The learned potential PET-MAD relaxed 56 starts, and then 32 changes to the lowest. The starts brought the free molecule down onto the layer or into a hole in it, or took its poses from the clean face, so a lower form may lie behind a barrier. One more had DFT's state on the clean face, held while the spectators settled. Another learned potential relaxed the lowest again. DFT relaxed 7 of the proposed structures.", "reaction": "Ru(acac)3(g) → Ru(acac)3*", "its_energy_eV": {"covered": {"rev-vdW-DF2": -2.52, "r²SCAN+rVV10": -3.11, "optB88-vdW": -2.62, "RPBE": 2.3, "range": "5.41 eV, 205% of their mean size (0.59 eV without RPBE)", "signs": "differ, but only by RPBE's"}, "clean": {"rev-vdW-DF2": -5.6, "r²SCAN+rVV10": -6.42, "optB88-vdW": -5.63, "RPBE": -1.45}}, "rise_from_the_clean_face_eV": {"rev-vdW-DF2": 3.08, "r²SCAN+rVV10": 3.31, "optB88-vdW": 3.01, "RPBE": 3.75, "range": "0.74 eV, 23% of their mean size (0.30 eV without RPBE)", "signs": "agree"}, "entrance": "PET-MAD pressed the molecule through the layer onto the slab and lifted it off in several ways, and DFT relaxed only the highest point of the lowest one or two, with the height of its centre held and springs that keep its bonds from stretching far, which can raise it. A point whose layer then moved by over 0.8 Å is passed over, so the easiest way in may be lower. It lay 3.4 Å from the slab, and at -0.49 eV against the free molecule in rev-vdW-DF2. So no clear barrier over the gas was seen, but the potential may hide one further in.", "in_rev-vdW-DF2": {"bonded": "Ru to 2 Ru; O to 1 Ru (×5); C to 1 Ru (×5)", "bonded_on_the_clean_face": "Ru to 2 Ru; O to 1 Ru (×4); C to 1 Ru (×3); C to 2 Ru", "bonds_to_the_slab_Å": {"Ru1–Ru(s)": [2.57, 2.78], "O15–Ru(s)": [2.12], "C20–Ru(s)": [2.28], "O21–Ru(s)": [2.22], "C22–Ru(s)": [2.24], "C24–Ru(s)": [2.11], "O29–Ru(s)": [2.12], "C34–Ru(s)": [2.29], "O35–Ru(s)": [2.08], "C36–Ru(s)": [2.29], "O43–Ru(s)": [2.3]}, "own_bonds_Å": {"C2–C6": 1.51, "Ru1–O7": 2.11, "C6–O7": 1.28, "C6–C8": 1.41, "C8–C10": 1.4, "C10–C11": 1.5, "Ru1–O15": 2.03, "C10–O15": 1.3, "C16–C20": 1.51, "Ru1–O21": 2.04, "C20–O21": 1.37, "C20–C22": 1.43, "C22–C24": 1.46, "C24–C25": 1.51, "Ru1–O29": 2.06, "C24–O29": 1.36, "C30–C34": 1.51, "C34–O35": 1.33, "C34–C36": 1.46, "C36–C38": 1.43, "C38–C39": 1.49, "Ru1–O43": 2.08, "C38–O43": 1.29}, "bader_charge_e": -1.49, "bader_charges_e": {"Ru1": 1.15, "C2": 0.02, "C6": 0.77, "O7": -1.1, "C8": -0.05, "C10": 0.67, "C11": 0.02, "O15": -1.1, "C16": 0.03, "C20": 0.48, "O21": -1.04, "C22": -0.11, "C24": 0.48, "C25": 0.03, "O29": -1.02, "C30": 0.02, "C34": 0.58, "O35": -1.06, "C36": -0.13, "C38": 0.71, "C39": 0.01, "O43": -1.11}, "work_function_eV": {"the_layer_alone": 3.76, "with_it": 3.1}, "wavenumbers_cm-1": "24 47 71 78 84 94 98 108 117 130 138 142 154 168 172 177 191 197 204 210 219 222 229 239 245 250 261 267 273 276 286 301 303 314 357 388 393 404 415 431 444 466 471 488 509 519 540 542 571 586 626 633 661 665 766 774 804 842 853 863 912 922 933 945 975 981 986 992 998 1000 1002 1004 1008 1010 1011 1084 1130 1170 1190 1221 1245 1251 1255 1272 1322 1327 1328 1331 1342 1344 1359 1380 1397 1398 1410 1415 1419 1422 1422 1422 1425 1430 1434 1439 1442 1443 1483 1522 2832 2881 2907 2917 2920 2943 2955 2962 2979 2980 2980 2999 3000 3007 3008 3019 3041 3041 3042 3076 3103", "to_the_nearest_spectators_Å": ["H17–H(l) 2.05", "H17–H(l) 2.07", "H14–H(l) 2.11"], "structure_Å": "Ru1 0.00 0.00 1.48; C2 0.43 -0.05 5.86; H3 -0.08 -0.62 6.65; H4 0.28 1.02 6.05; H5 1.51 -0.25 5.92; C6 -0.07 -0.40 4.48; O7 0.49 0.24 3.53; C8 -1.09 -1.37 4.35; H9 -1.47 -1.81 5.27; C10 -1.65 -1.86 3.17; C11 -2.69 -2.95 3.22; H12 -3.53 -2.71 2.54; H13 -3.08 -3.08 4.24; H14 -2.25 -3.90 2.89; O15 -1.32 -1.46 1.98; C16 3.31 -2.33 2.31; H17 3.36 -3.19 1.63; H18 4.32 -2.15 2.71; H19 2.63 -2.57 3.15; C20 2.78 -1.11 1.58; O21 1.50 -1.34 1.14; C22 3.24 0.17 2.01; H23 4.07 0.14 2.73; C24 2.55 1.46 2.00; C25 2.79 2.41 3.15; H26 3.86 2.49 3.38; H27 2.40 3.40 2.90; H28 2.28 2.03 4.05; O29 1.34 1.56 1.39; C30 -5.74 1.86 2.51; H31 -5.67 1.27 3.44; H32 -6.54 1.43 1.89; H33 -5.98 2.90 2.78; C34 -4.41 1.77 1.79; O35 -4.08 0.52 1.44; C36 -3.39 2.77 2.04; H37 -3.69 3.70 2.54; C38 -2.01 2.43 2.11; C39 -0.98 3.38 2.64; H40 -0.29 2.85 3.31; H41 -1.44 4.24 3.14; H42 -0.36 3.75 1.79; O43 -1.64 1.26 1.69; Ru(s) -0.29 0.51 -1.02; Ru(s) -1.47 -1.74 -0.12; Ru(s) 4.20 -0.25 0.03; Ru(s) 1.01 -1.85 -0.96; Ru(s) 2.84 2.21 0.05; Ru(s) -4.11 3.00 -0.12; Ru(s) -2.81 0.69 -0.20; H(l) 1.78 -4.49 1.67; H(l) 4.27 -4.92 0.94; H(l) -2.77 -3.97 0.84"}, "run_times": ["a search for a fragment's layers with the learned potential PET-MAD (170 atoms): 4,888 s on 16 vCPUs (AMD EPYC).", "anneals by molecular dynamics, and relaxations with a learned potential, and not DFT (120 atoms): 128 s on one shared H100.", "relaxations with a learned potential, and not DFT, 2 runs (120 to 163 atoms): 1 to 2 s each on one shared H100.", "rev-vdW-DF2 relaxation of a slab in our DFT code, 12 runs (120 to 163 atoms): 234 to 3,640 s each on 16 vCPUs (AMD EPYC, Intel Xeon).", "rev-vdW-DF2 single point on a slab in our DFT code, with a search for lower electronic states, 7 runs (120 to 163 atoms): 71 to 1,158 s each on 16 vCPUs (AMD EPYC).", "a search for a fragment's poses with the learned potential PET-MAD (143 atoms): 3,993 s on 16 vCPUs (Intel Xeon).", "a search for a fragment's poses among spectators with the learned potential PET-MAD (163 atoms): 2,167 s on 16 vCPUs (Intel Xeon).", "a search for spectators' places around a held fragment with the learned potential PET-MAD (163 atoms): 192 s on 16 vCPUs (Intel Xeon).", "r²SCAN+rVV10 single point on a slab in our DFT code, with a search for lower electronic states, 3 runs (120 to 163 atoms): 334 to 854 s each on 16 vCPUs (AMD EPYC, Intel Xeon).", "optB88-vdW single point on a slab in our DFT code, with a search for lower electronic states, 4 runs (120 to 163 atoms): 61 to 924 s each on 16 vCPUs (AMD EPYC, Intel Xeon).", "RPBE single point on a slab in our DFT code, with a search for lower electronic states, 4 runs (120 to 163 atoms): 80 to 957 s each on 16 vCPUs (AMD EPYC, Intel Xeon).", "rev-vdW-DF2 force constants of an adsorbate by finite differences in our DFT code, 8 runs (163 atoms): 1,446 to 6,228 s each on 16 vCPUs (AMD EPYC, Intel Xeon).", "rev-vdW-DF2 relaxation with a molecule's height held in our DFT code, with the learned potential PET-MAD choosing the steps, 2 runs (163 atoms): 1,182 to 2,623 s each on 16 vCPUs (AMD EPYC, Intel Xeon).", "a single point in our DFT code, with no result as it passed its time limit: 10,804 s on 16 vCPUs (Intel Xeon).", "r²SCAN+rVV10 single point on a slab in our DFT code, with a search for lower electronic states (163 atoms): 5,694 s on 32 vCPUs (AMD EPYC)."]}